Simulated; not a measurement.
{"subject": "Diffusion of one Cu adatom on Cu(100) with Al in a quarter of its top layer", "series": ["Adatoms on Cu(100) with Al in a quarter of its top layer, in which the adatom changes", "Cu adatoms on Cu(100), with a solute in a quarter of its top layer, in which the solute changes"], "substrate": "The cell has Al₄Cu₇₆ and one adatom, in 10.07 × 10.07 Å at 90°, and is 22.6 Å high. It was cut from the fcc crystal (a = 3.561 Å in r²SCAN+rVV10), with close-packed rows along x, and its lowest 32 atoms are held. The added element's arrangement is a chosen model, p(2×2), and wasn't compared with others, such as mixed, clustered or misfitted ones. The clean slab was relaxed in each semilocal method, also from one random shake, which found nothing lower by over 0.02 eV. No other reconstruction was tried, whatever the real face does.", "method": {"r²SCAN+rVV10": "Plane-wave PAW in the DFT code, with a cutoff of 450 eV (the middle of a smooth one), 3 × 3 k-points centred on Γ, Gaussian smearing of 0.15 eV extrapolated to zero, and a dipole correction. Sites and saddles were run without spin, unless a test of each found a lower magnetic state. Each site and saddle is converged to 0.03 eV/Å on DFT's own forces, and each saddle's DFT curvature along its path is negative or nearly zero, unless a doubt says otherwise. Forces had an SCF tolerance of 1e-6 eV an atom, which is looser than the default. Each energy had the default, and the program's search for lower electronic states.", "PBEsol": "Converged in the same way at its own lattice constant (+0.1%), with a cutoff of 420 eV. Its points began at r²SCAN+rVV10's, and it had no search of its own for other sites or paths.", "RPBE": "Converged in the same way at its own lattice constant (+3.2%), with a cutoff of 420 eV. r²SCAN+rVV10's points didn't give its barriers, so it had a search of its own, from those paths.", "search": "The learned potential PET-MAD-S v1.6.0 and then PET-OMAD-S v1.0.0, corrected to this case's 20 r²SCAN+rVV10 points, proposed the structures. From 9 unlike places it found 1 site and traced 2 paths between sites, and 4 exchanges with one surface atom, of which DFT followed the lowest if it came within about 0.6 eV of the hops. Every energy here is DFT's, but which sites a saddle joins, and the stability of each point in other directions, rest on that corrected potential.", "left_out": "The energies have no zero-point or thermal part, and no spin–orbit coupling. The cell is neutral, and the surface has no defects but those named."}, "known_errors": ["No measurement on a strained, capped, alloyed or partly covered metal was compared. Against 87 measured barriers on flat faces, mostly of metals, r²SCAN+rVV10's median error is 26% (0.08 eV), more often too high than too low, which misses our mark of 20%. Between cases that share an adatom or a substrate and differ by over 0.1 eV, it has the right order in 169 of 186 pairs, with a mean error of 47% of the mean difference. The measurements have errors too, and those of different laboratories sometimes differ severalfold. On the 67 that all three have, the median errors are 25% in r²SCAN+rVV10, 26% in PBEsol and 19% in RPBE.", "Against 26 measured adsorption energies of metal atoms, nearly all on metals, r²SCAN+rVV10's median error is 26% (0.53 eV; always guessing the measured median gives 15%), and it binds too strongly in 21. That misses our mark of 10%.", "A harder search from other starts, begun on another potential, was made for 24 random cases of this sort. It changed none of 31 barriers by over 0.03 eV, and 2 more had a value in only one of the searches. Rearranged structures are only met by chance, and it met one over 0.1 eV below the usual search's lowest in 1 of those cases. In one its lowest site was 1.6 eV (20%) higher.", "In 15 random cases on flat metals, two more layers with a finer k-mesh and more vacuum changed barriers by a mean of 0.01 eV (2% of their mean size) and at most 0.03 eV, and adsorption energies by a mean of 0.04 eV (1% or less of their mean size) and at most 0.14 eV. In 1 case the larger cell gave no barrier. In one more the two cells' lowest sites were unlike structures, 2.8 eV apart.", "In 11 random cases on flat metals, a wider cell changed barriers by a mean of 0.01 eV (3% of their mean size) and at most 0.07 eV, and adsorption energies by a mean of 0.04 eV (1% of their mean size) and at most 0.11 eV. In one more the two cells' lowest sites were unlike structures, 1.1 eV apart."], "meanings": "An adsorption energy is from the clean slab and the free atom, and is negative where the atom binds. A barrier for hopping is the highest saddle on the lowest route that was found from the adatom's lowest site to a copy of it, less that site's energy. A structure counts as rearranged, and not as a site, if an atom of the slab has left its place, or if the adatom lies over 2 Å below where it would touch the slab from above (by covalent radii). In an exchange the adatom takes a surface atom's place, and that atom becomes the adatom. Its barrier also counts from the lowest site.", "energies_eV": {"barrier for hopping, in the easiest direction": {"r²SCAN+rVV10": 0.594, "PBEsol": 0.595, "RPBE": 0.544}, "barrier for exchange with a surface atom": {"r²SCAN+rVV10": 0.941, "PBEsol": 0.954, "RPBE": 0.818}, "adsorption energy": {"r²SCAN+rVV10": -3.445, "PBEsol": -3.417, "RPBE": -2.616}}, "agreement_between_methods": ["The barrier for hopping spans 0.051 eV among these 3 methods, or 9% of their mean size.", "The adsorption energy spans 0.829 eV among these 3 methods, or 26% of their mean size.", "Of the easiest hop and exchange, the easiest hop is lower in r²SCAN+rVV10, PBEsol and RPBE.", "They agree on the sign of each energy that more than one of them gives."], "rates_per_second": {"about": "At 25, 100, 250 and 400 °C, for crossing one copy of that saddle from the site that its barrier counts from, by transition-state theory with no tunnelling or recrossing. Every method takes r²SCAN+rVV10's prefactors, which treat the adatom alone, on a held slab, as a quantum harmonic oscillator. The prefactors haven't been checked against measurements, and an error of 0.1 eV in a barrier changes a rate 49-fold at 25 °C and 5.6-fold at 400 °C.", "hopping, in the easiest direction": {"prefactor": "3.8e12, 3.8e12, 3.7e12, 3.7e12 (from vibrations of 3.6, 3.8 and 5.1 THz at the site, and 3.4 and 5.5 THz across the saddle)", "r²SCAN+rVV10": "3.4e2, 3.6e4, 7.1e6, 1.3e8", "PBEsol": "3.3e2, 3.5e4, 6.9e6, 1.3e8", "RPBE": "2.4e3, 1.7e5, 2.2e7, 3.2e8", "fastest_over_slowest": "7.3, 4.9, 3.1, 2.4"}, "exchange with a surface atom": {"prefactor": "3.8e12, 3.8e12, 3.7e12, 3.7e12 (assumed to be that for hopping in the easiest direction, so these rates may be tenfold off or more)", "r²SCAN+rVV10": "4.7e-4, 7.4e-1, 3.2e3, 3.4e5", "PBEsol": "2.8e-4, 4.9e-1, 2.4e3, 2.7e5", "RPBE": "5.6e-2, 3.4e1, 4.9e4, 2.8e6", "fastest_over_slowest": "2.0e2, 69, 20, 10"}}, "routes_in_r²SCAN+rVV10": {"barrier for hopping, in the easiest direction": "Routes of this height span the whole plane. On the corrected potential one of them has 2 moves, of 2.5 and 2.6 Å, and advances by (-5.0, 0.0) Å.", "barrier for exchange with a surface atom": "On the corrected potential the Cu atom that is pushed out ends 3.5 Å from where the adatom was."}, "sites_and_saddles_in_r²SCAN+rVV10": {"lowest site": {"place": "a fourfold hollow", "nearest_neighbours_A": "2 Cu at 2.39, 1 Cu at 2.40, 1 Al at 2.40", "height_over_the_clean_slab's_outermost_atom_A": 1.52, "most_displaced_atom_of_the_slab": "Al, by 0.07 Å", "adatom's_Bader_charge_e": -0.33, "adatom's_Hirshfeld_moment_muB": 0.0, "change_in_the_work_function_eV": -0.21, "atoms_around_the_adatom_A": "Cu 0.00 0.00 0.00; Cu -1.30 -1.24 -1.58; Cu 1.24 1.29 -1.58; Cu 1.26 -1.26 -1.60; Al -1.33 1.34 -1.49; Cu -0.04 0.03 -3.40; Cu 2.47 0.03 -3.38; Cu -0.03 -2.47 -3.38"}, "saddle of the hop": {"energy_over_the_lowest_site_eV": 0.594, "place": "a bridge", "nearest_neighbours_A": "1 Cu at 2.28, 1 Al at 2.33", "height_over_the_clean_slab's_outermost_atom_A": 1.82, "most_displaced_atom_of_the_slab": "Cu, by 0.06 Å", "adatom's_Bader_charge_e": -0.35, "adatom's_Hirshfeld_moment_muB": 0.0, "change_in_the_work_function_eV": -0.34, "adatom's_rough_share_of_the_motion_along_the_path": 0.95, "atoms_around_the_adatom_A": "Cu 0.00 0.00 0.00; Cu 1.18 0.00 -1.96; Al -1.43 0.00 -1.84; Cu 1.13 2.50 -1.88; Cu 1.13 -2.50 -1.88; Cu -1.38 -2.52 -1.89; Cu -1.38 2.52 -1.89; Cu -0.13 -1.26 -3.69; Cu -0.13 1.26 -3.69; Al 3.64 0.00 -1.82"}, "saddle of the exchange": {"energy_over_the_lowest_site_eV": 0.941, "nearest_neighbours_A": "2 Cu at 2.28, 1 Cu at 2.29, 1 Al at 2.50, 1 Cu at 2.68", "height_over_the_clean_slab's_outermost_atom_A": 0.84, "most_displaced_atom_of_the_slab": "Cu, by 1.48 Å, with its neighbours 2 Cu at 2.28, 1 Cu at 2.29, 1 Al at 2.50, 1 Cu at 2.68 Å", "adatom's_Bader_charge_e": -0.29, "adatom's_Hirshfeld_moment_muB": 0.0, "change_in_the_work_function_eV": 0.03, "adatom's_rough_share_of_the_motion_along_the_path": 0.44, "atoms_around_the_adatom_A": "Cu 0.00 0.00 0.00; Cu 1.86 -0.92 -0.95; Cu -0.93 1.86 -0.95; Cu -1.62 -1.62 0.00; Al 1.68 1.68 -0.80; Cu 0.40 0.41 -2.62; Cu 0.46 -2.08 -2.66; Cu -2.08 0.46 -2.67; Cu -0.69 -3.47 -0.95; Cu -3.47 -0.69 -0.95; Cu -2.02 -2.02 -2.62; Al 1.76 -3.38 -0.83; Al -3.38 1.76 -0.83; Cu 2.94 0.44 -2.71; Cu 0.44 2.94 -2.71"}}, "in_the_other_searches": {"RPBE": {"lowest site": {"place": "a fourfold hollow", "nearest_neighbours_A": "1 Al at 2.45, 2 Cu at 2.48, 1 Cu at 2.50", "size_of_the_adatom's_moment_muB": 0.0}, "saddle of the easiest hop": {"place": "a bridge", "nearest_neighbours_A": "1 Cu at 2.35, 1 Cu at 2.40", "size_of_the_adatom's_moment_muB": 0.0}}}, "clean_surface": {"work_function_eV": {"r²SCAN+rVV10": 4.65, "PBEsol": 4.62, "RPBE": 4.35}, "top_layer's_d_band_centre_from_the_Fermi_level_eV": {"r²SCAN+rVV10": {"Cu": -2.74}}}, "free_atom": {"moment_muB": {"r²SCAN+rVV10": 1.0, "PBEsol": 1.0, "RPBE": 1.0}}, "run_times": ["r²SCAN+rVV10 relaxation of a bulk metal in the DFT code (1 atoms): 8 s on 8 vCPUs (AMD EPYC).", "r²SCAN+rVV10 relaxation of a clean slab (80 atoms): 361 s on 16 vCPUs (AMD EPYC).", "search for sites and paths on the learned potential PET-MAD-S v1.6.0 (81 atoms): 168 s on 8 vCPUs (AMD EPYC).", "r²SCAN+rVV10 single points that steer the search in the DFT code, 4 runs (81 atoms): 30 to 110 s each on 16 vCPUs (AMD EPYC).", "search for sites and paths on the learned potential PET-OMAD-S v1.0.0, corrected to the DFT points so far, 7 runs (81 atoms): 82 to 338 s each on 8 vCPUs (AMD EPYC, Intel Xeon).", "r²SCAN+rVV10 points that settle a minimum, and its search for lower states, in the DFT code (81 atoms): 350 s on 16 vCPUs (AMD EPYC).", "r²SCAN+rVV10 points that settle a saddle, and its search for lower states, in the DFT code, 3 runs (81 atoms): 401 to 476 s each on 16 vCPUs (AMD EPYC).", "r²SCAN+rVV10 single point of a clean slab, with the search for lower states, in the DFT code (80 atoms): 420 s on 16 vCPUs (AMD EPYC).", "r²SCAN+rVV10 states of a free atom in the DFT code (1 atoms): 31 s on 8 vCPUs (AMD EPYC).", "r²SCAN+rVV10 single points for the adatom's vibrations in the DFT code, 2 runs (81 atoms): 178 to 218 s each on 16 vCPUs (AMD EPYC).", "PBEsol relaxation of a bulk metal in the DFT code (1 atoms): 7 s on 8 vCPUs (AMD EPYC).", "PBEsol relaxation of a clean slab, 2 runs (80 atoms): 18 to 229 s each on 16 vCPUs (AMD EPYC).", "PBEsol single point of a clean slab, with the search for lower states, in the DFT code (80 atoms): 223 s on 16 vCPUs (AMD EPYC).", "PBEsol states of a free atom in the DFT code (1 atoms): 11 s on 8 vCPUs (AMD EPYC).", "PBEsol points that settle a minimum, and its search for lower states, in the DFT code (81 atoms): 226 s on 16 vCPUs (AMD EPYC).", "PBEsol points that settle a saddle, and its search for lower states, in the DFT code, 3 runs (81 atoms): 197 to 273 s each on 16 vCPUs (AMD EPYC).", "RPBE relaxation of a bulk metal in the DFT code (1 atoms): 6 s on 8 vCPUs (AMD EPYC).", "RPBE relaxation of a clean slab, 2 runs (80 atoms): 19 to 221 s each on 16 vCPUs (AMD EPYC).", "RPBE single point of a clean slab, with the search for lower states, in the DFT code (80 atoms): 242 s on 16 vCPUs (AMD EPYC).", "RPBE states of a free atom in the DFT code (1 atoms): 11 s on 8 vCPUs (AMD EPYC).", "RPBE points that settle a minimum, and its search for lower states, in the DFT code (81 atoms): 262 s on 16 vCPUs (AMD EPYC).", "RPBE points that settle a saddle, and its search for lower states, in the DFT code, 4 runs (81 atoms): 211 to 272 s each on 16 vCPUs (AMD EPYC).", "RPBE single points that steer the search in the DFT code, 3 runs (81 atoms): 22 to 131 s each on 16 vCPUs (AMD EPYC)."]}